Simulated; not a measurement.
{"material": "amorphous Ge₈₅Si₁₀La₅ oxide", "nominal_atomic_percent": {"Ge": 28.57, "La": 1.68, "O": 66.39, "Si": 3.36}, "how_its_cells_were_made": "The learned potential PET-MAD-S 1.6 cooled 6 melts of about 100 atoms (starting temperature 3200 to 3800 K) at 70 to 83 K/ps, with its pressure corrected to DFT's, to 45% of their starting temperature, and then to 300 K in a few ps. VASP, in r²SCAN+rVV10 without spin, then relaxed each glass's atoms and volume at 0 K. Springs kept the hot anions from pairing. So fast a quench leaves more disorder than a real glass has, and the composition may really crystallise or unmix.", "cell": "Number 2 of 6. One cell's values scatter about the glass's.", "atoms_in_the_cell": {"Ge": 28, "La": 2, "O": 65, "Si": 3}, "structure": {"method": "A learned potential's quench, last relaxed in r²SCAN+rVV10 by our DFT code.", "cubic_cell_side_angstrom": 11.11, "positions_angstrom": {"Ge": [[3.31, 9.24, 7.21], [4.38, 1.49, 9.83], [0.97, 1.79, 1.4], [8.22, 5.52, 9.66], [10.0, 2.83, 10.12], [1.32, 1.37, 8.56], [3.07, 4.16, 1.86], [3.52, 2.93, 7.41], [5.77, 7.35, 7.43], [4.21, 2.38, 4.4], [8.38, 0.38, 10.39], [3.0, 5.79, 8.48], [9.85, 7.11, 7.64], [5.85, 4.01, 0.28], [8.52, 2.17, 5.61], [10.76, 0.82, 4.09], [0.64, 7.0, 10.11], [0.73, 6.63, 2.0], [6.3, 0.29, 6.21], [5.7, 9.88, 9.1], [5.74, 8.73, 2.32], [10.77, 9.8, 9.01], [8.09, 7.58, 0.92], [6.74, 3.16, 3.11], [2.92, 8.25, 3.15], [8.44, 10.44, 2.14], [9.13, 6.87, 3.68], [7.37, 4.99, 5.62]], "La": [[2.7, 9.88, 0.04], [4.1, 5.85, 4.94]], "O": [[4.1, 9.17, 1.88], [2.08, 2.0, 7.12], [9.54, 4.5, 10.09], [1.66, 5.19, 1.95], [2.92, 1.23, 4.25], [4.62, 6.3, 8.4], [10.83, 7.03, 6.18], [1.63, 8.17, 1.93], [0.71, 8.77, 10.03], [10.2, 1.76, 5.47], [8.59, 8.45, 4.23], [3.9, 6.84, 2.96], [1.32, 0.15, 1.04], [7.85, 0.95, 6.66], [5.5, 10.56, 7.48], [6.04, 7.97, 3.92], [6.74, 10.25, 4.99], [8.48, 2.02, 9.77], [2.3, 6.49, 9.95], [6.73, 10.18, 2.39], [0.83, 10.84, 8.23], [2.6, 1.19, 9.83], [9.06, 9.0, 1.31], [3.03, 4.06, 8.67], [8.36, 0.66, 1.0], [9.71, 8.83, 8.03], [6.23, 8.22, 8.91], [8.76, 5.77, 4.97], [0.83, 10.85, 4.78], [3.05, 10.75, 6.39], [8.06, 3.64, 6.46], [4.42, 8.08, 6.43], [0.05, 2.51, 8.86], [10.01, 10.88, 10.11], [7.09, 3.78, 1.51], [10.82, 6.69, 3.39], [8.35, 6.39, 2.19], [8.42, 6.11, 7.96], [6.34, 4.5, 4.23], [2.47, 2.68, 1.15], [5.29, 2.22, 2.98], [7.33, 10.4, 9.63], [3.47, 3.92, 3.55], [5.39, 1.58, 5.53], [6.64, 4.87, 10.07], [3.74, 9.35, 8.9], [2.2, 5.96, 6.87], [8.06, 2.33, 3.89], [10.77, 2.56, 0.52], [1.7, 8.48, 7.12], [3.09, 9.67, 4.12], [7.14, 8.04, 6.41], [3.93, 3.56, 5.86], [2.01, 7.29, 4.69], [6.06, 5.76, 6.48], [4.4, 4.81, 0.9], [4.79, 2.03, 8.23], [10.99, 6.34, 8.73], [10.97, 6.62, 0.49], [4.89, 10.98, 10.35], [9.49, 10.91, 3.44], [5.29, 2.42, 10.96], [6.36, 7.83, 0.95], [0.36, 1.99, 3.03], [8.53, 7.05, 10.45]], "Si": [[7.12, 8.69, 4.95], [2.45, 10.93, 4.89], [1.35, 7.22, 6.16]]}}, "density": {"method": "The volume that VASP's r²SCAN+rVV10 gave after the learned potential's quench.", "known_error": "It was 4% from the measured density (root mean square) in 45 oxide glasses and dense films.", "g_per_cm3": 4.16}, "thermal_conductivity": {"method": "Calculated by the harmonic theory of Allen and Feldman, in r²SCAN+rVV10 without spin, by our plane-wave PAW DFT code. That relaxed the cell's atoms again at its volume, to 0.003 eV/Å, and found its force constants by perturbation theory, at 500 eV and Γ. They were interpolated to 4×4×4 wavevectors, with the long-ranged forces of the Born charges. A mode's diffusivity sums its couplings to the others by the heat flux, and we gave that sum's delta function a Gaussian's standard deviation of 1.2 meV, which is four spacings of the lower half of the modes. The modes have Bose–Einstein statistics, and the structure is frozen at every temperature. Anharmonicity, the long free paths of sound waves, any electrons' heat and a film's interfaces are left out.", "known_error": "It usually reads low, and it failed its check on films. For about 55 bulk oxide glasses at room temperature, it gave a median 0.8 of the measured value, and 0.65 to 1.1 for eight in ten. About a quarter of those were measured as diffusivities, which we multiplied by our own heat capacities. For 19 oxide and nitride films the median was 0.8 too, but that range was 0.5 to 1.6, and it predicted the changes between one laboratory's films no better than assuming none. In–Zn and In–Ga–Zn oxides read 0.45 to 0.75, and no oxide of Hf or Zr could be checked. Other temperatures are nearly unchecked, and the cold values can be much lower still, as Si₃N₄'s was at 100 K.", "at_300_k_w_per_m_k": 0.597, "along_x_y_and_z_at_300_k_w_per_m_k": [0.643, 0.644, 0.503], "by_temperature_w_per_m_k": {"100 K": 0.369, "150 K": 0.468, "200 K": 0.527, "250 K": 0.568, "300 K": 0.597, "400 K": 0.635, "500 K": 0.658, "600 K": 0.673}}, "dielectric_response": {"method": "Perturbation theory in r²SCAN+rVV10 by our DFT code, on a shifted 2×2×2 mesh, with the ions' part from the harmonic modes at Γ. One soft mode can dominate that part in a cell.", "known_error": "These weren't themselves checked against measurements. In 356 oxide cells both constants were a median 2% above those of a method in VASP, whose static constant erred by about 25% against measured oxides. That one was 1.6 to 1.8 times too high for five of nine films with much La or Zr, and only 0.4 to 0.6 of the four highest measured constants, those of Nb₂O₅, SrTa₂O₆, LaLuO₃ and a bismuth borate.", "electronic_dielectric_constant": 2.93, "static_dielectric_constant": 7.36, "mean_born_charges_e": {"Ge": 3.42, "La": 3.95, "O": -1.75, "Si": 3.29}}, "run_times": ["r²SCAN+rVV10 relaxation, perturbation theory with a field and Allen–Feldman sums in our DFT code (98 atoms): 675 s on 16 vCPUs (AMD EPYC)."]}